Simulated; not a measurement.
{"formula": "BaCdAsF", "space_group": "P4/nmm", "property": "relaxed structure and formation energy", "method": {"name": "r²SCAN", "program": "dft", "known_error": "On compounds other than oxides and halides in our tests, it missed measured formation enthalpies by 0.06 eV per atom and volumes by 1.6% on average. Its competing phases and elements may have used one too. Put on one zero, their energies agreed within 0.13 meV per atom in nine of ten, but about one magnetic run in fifty ended in another state."}, "notes": ["A learned potential took the relaxation's first steps, and DFT finished it. No distortion of lower symmetry was looked for, except any that an order of spins or orbitals brings, so the crystal may be unstable against one.", "The hull is built from a list of measured and predicted phases of these elements, in the same method. Most of those were relaxed by a learned potential and then loosely by DFT, which in a few left the potential's cell as it was.", "The formation energy is relative to bcc Ba, hcp Cd, black As (not its usual form) and F₂ molecules.", "Our list of phases has no other structure of this formula, so none was compared.", "The gap in r²SCAN is typically 20 to 30% too narrow, by our tests."], "structure": {"origin_choice": 2, "cell": {"a": 4.426, "c": 9.58}, "sites": [["Ba", "2c", 0.25, 0.25, 0.3467], ["Cd", "2a", 0.75, 0.25, 0], ["As", "2c", 0.25, 0.25, 0.8237], ["F", "2b", 0.75, 0.25, 0.5]], "relaxed_in": "r²SCAN", "before_relaxation": {"source": "a calculated one from the Materials Project", "space_group": "P4/nmm", "origin_choice": 2, "cell": {"a": 4.483, "c": 9.653}, "sites": [["Ba", "2c", 0.25, 0.25, 0.3451], ["Cd", "2a", 0.75, 0.25, 0], ["As", "2c", 0.25, 0.25, 0.8219], ["F", "2b", 0.75, 0.25, 0.5]]}}, "values": {"formation_energy_eV_per_atom": -2.093, "energy_above_hull_meV_per_atom": 0, "cohesive_energy_eV_per_atom": 3.81, "band_gap_eV": 1.31, "gap_is_direct": true, "least_direct_gap_eV": 1.31, "density_g_per_cm3": 6.08, "volume_Å3_per_atom": 23.46, "magnetic_order": "none", "dimensions_of_bonding": 3, "is_polar": false, "nearest_neighbours_Å": {"Ba–F": 2.66, "Cd–As": 2.78}, "neighbours": {"Ba": "4 F at 2.66 Å and 4 As at 3.53 Å", "Cd": "4 As at 2.78 Å and 4 Cd at 3.13 Å [CdAs₄ tetrahedron, angles 105 to 112°]", "As": "4 Cd at 2.78 Å and 4 Ba at 3.53 Å", "F": "4 Ba at 2.66 Å"}, "shortest_distances_of_other_pairs_Å": {"Ba–Cd": 3.99}, "lowest_mixture_of_other_formulas": [{"formula": "BaCd2As2", "space_group": "P-3m1", "share_of_atoms": 0.625, "formation_energy_eV_per_atom": -0.807, "structure_is_from": "the Materials Project"}, {"formula": "BaF2", "space_group": "Fm-3m", "share_of_atoms": 0.375, "formation_energy_eV_per_atom": -4.183, "structure_is_from": "the Materials Project"}], "energy_above_that_mixture_meV_per_atom": -20}, "notes_on_the_results": {"notes": ["Through its 4 As and 4 F, Ba shares faces with 4 Ba, edges with 4 Ba and 4 Cd, and corners with 4 Ba and 8 Cd. Through its 4 As, Cd shares edges with 4 Ba and 4 Cd, and corners with 8 Ba and 4 Cd (Cd–As–Cd 105°).", "The relaxed crystal is itself among the listed phases, one from the Materials Project, and the Materials Project or the COD lists a sample in its space group.", "No moments survive from a start with parallel spins.", "The band gap is direct, at Γ."]}, "run_times": {"relaxation_and_ground_state": ["r²SCAN single point, 2 runs (8 atoms): 11 s (196 k-points) and 12 s (75 k-points, spin-polarised) on 4 vCPUs (AMD EPYC).", "r²SCAN relaxation (8 atoms, 75 k-points, 6 steps): 11 s on 4 vCPUs (AMD EPYC).", "r²SCAN single point with band energies, 2 runs (8 atoms, 75 k-points): 7 s (bands at 3 k-points) and 15 s (bands at 58 k-points) on 4 vCPUs (AMD EPYC).", "Together these used 3.7 vCPU-minutes."]}}